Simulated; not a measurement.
{"formula": "Y2Cu2Zn", "space_group": "Immm", "property": "magnetic moments under pressure", "method": {"name": "r²SCAN, from cells of slightly less and more volume with the shape and atoms relaxed, at 0 K", "program": "dft", "known_error": "In our tests of r²SCAN on three strongly magnetic metals, the net moment's fall with pressure was within 12% of the measured one in two of them, but three times too small in YFe₂, and in 29 crystals whose d ln m/d ln V was 1 or more, another meta-GGA found no magnetic order in half, and typically differed by a factor of two in the rest."}, "caution": "Some of these results are doubtful; see the notes after them.", "structure": {"cell": {"a": 4.229, "b": 5.519, "c": 8.373}, "sites": [["Y", "4i", 0, 0, 0.2964], ["Cu", "4g", 0, 0.2719, 0], ["Zn", "2b", 0, 0.5, 0.5]], "relaxed_in": "r²SCAN", "starting_structure": "a calculated one from the Alexandria database"}, "values": {"log_moment_slope_with_log_volume": null, "hydrostatic_bulk_modulus_GPa": 77.9}, "ground_state": {"method": "r²SCAN", "program": "dft", "energy_above_hull_meV_per_atom": 23, "magnetic_order": "ferromagnetic", "kind_of_order_is_decided_in_this_method": false}, "notes_on_the_results": {"notes": ["With 2% less and more volume (steps of 0.02 in ln V), and the shape and atoms relaxed, in the same magnetic order, the pressure changes by +1.63 and −1.49 GPa, which is a bulk modulus of 77.9 GPa. Each 1% of volume changes a by 0.19%, b by 0.52% and c by 0.29%.", "The integral of the spin density's size, which is 0.10 μB per atom, changes by −1.14% when squeezed and by +0.49% when stretched. Those make no single slope, as where the spin state changes. The squeezed side alone gives a d ln m/d ln V of 0.57 and the stretched side 0.24, and neither counts as a result.", "The remaining notes are on the crystal's structure and ground state.", "Learned potentials relaxed some other structures of this formula and put them higher, and DFT didn't calculate them, so one may still be lower.", "The magnetic order is undecided, since the lowest states are too close to rank with confidence. DFT often gives a metal weak moments that the real one lacks, so this one's may not be real."]}, "run_times": {"this_property": ["r²SCAN relaxation in a fixed cell, 8 runs (5 atoms, 864 k-points, spin-polarised): from 9 s to 33 s (both of those: 3 steps) on 16 vCPUs, summing to 3.1 min."]}}